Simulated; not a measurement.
{"formula": "Ti2NbSi6", "space_group": "C222", "property": "orbital make-up of the electronic states", "method": {"name": "r²SCAN, with Löwdin's projections of the states", "program": "our DFT code", "known_error": "In our tests on 61 crystals, our DFT code and VASP agreed within 0.05 eV on a centre and 1 point on a share nine times in ten, but another choice of orbitals often changes a share by 10 to 60% of itself, and typically moves a centre by 0.1 eV, or by 0.3 for an early metal's d and 0.7 for a metal's p."}, "notes": ["Our DFT code projects the states on free atoms' orbitals, made orthogonal by Löwdin's method, and our own script averages over energy, so counts and shares are approximate.", "A shell's centre is the mean energy of the middle 80% of its filled states, over all its element's atoms, and its marks are the means around their 10% and 90% points. Its count includes its share of the bonds, so a formally empty shell has one too.", "Energies are from the Fermi level, and states are counted down to −17 eV. A shell may have gaps between its marks, so its centre is a mean and needn't be a level. Weight in a distant band can pull a mark far out, and the centre too.", "Densities of states are of both spins, and are converged to about 5%, except beside narrow peaks and in dips. Those at the Fermi level are averaged over about 0.1 eV, so beside a steep edge they take in its tail.", "The rest of the states lies in shells that aren't named, such as most elements' outer s, or in no orbital, as between the atoms. Most metals' empty p shells aren't projected on, so their neighbours' counts and shares take in part of that weight."], "values": {"filled_shells": {"Ti 3d": {"electrons_per_atom": 3.1, "centre_eV": -1.82, "lower_mark_eV": -6.0, "upper_mark_eV": -0.4}, "Nb 4d": {"electrons_per_atom": 4.6, "centre_eV": -2.63, "lower_mark_eV": -7.2, "upper_mark_eV": -0.7}, "Si 3p": {"electrons_per_atom": 2.7, "centre_eV": -3.88, "lower_mark_eV": -9.1, "upper_mark_eV": -1.1}}, "states_at_the_fermi_level_per_eV_per_atom": 0.28, "mean_states_per_eV_per_atom_in_ranges_from_the_fermi_level": {"−1.5 to 0 eV": 0.61, "−0.3 to 0 eV": 0.34, "0 to 0.3 eV": 0.24, "0 to 1.5 eV": 0.31}, "shares_at_the_fermi_level_percent": {"Ti 3d": 50, "Si 3p": 24, "Nb 4d": 18, "the rest": 8}, "states_at_the_fermi_level_per_eV_per_atom_of_its_element": {"Ti 3d": 0.63, "Nb 4d": 0.45, "Si 3p": 0.099}}, "structure": {"cell": {"a": 4.745, "b": 8.186, "c": 6.571}, "sites": [["Ti", "4k", 0.25, 0.25, 0.6672], ["Nb", "2a", 0, 0, 0], ["Si", "4g", 0, 0.3365, 0], ["Si", "8l", 0.237, 0.4193, 0.3358]], "relaxed_in": "r²SCAN", "starting_structure": "a calculated one, made by putting other elements into a structure from the Materials Project or the Crystallography Open Database and relaxing it with the learned potential PET-OMat"}, "ground_state": {"method": "r²SCAN", "program": "our DFT code", "energy_above_hull_meV_per_atom": 14, "magnetic_order": "none"}, "notes_on_the_results": {"notes": ["Within 1.5 eV of the Fermi level the density of states, per eV and atom and averaged over about 0.1 eV, is highest (0.96) at the lower end of that range. Within 1.5 eV of the Fermi level it is lowest (0.23) at +0.40 eV."]}, "run_times": {"this_property": ["Our DFT code, r²SCAN single point with density of states (9 atoms, 486 k-points, 2,560-point k-mesh for the density of states): 24 s on 16 vCPUs (AMD EPYC)."]}}